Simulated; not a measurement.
{"formula": "KPbMnBr6", "space_group": "P-31c", "property": "effective masses", "method": {"name": "r²SCAN+U+rVV10 without spin–orbit coupling or phonons, as the bare bands' conductivity masses, averaged over each edge's carriers at 300 K", "program": "The DFT code and BoltzTraP2 26.3.1"}, "notes": ["A carrier's mass is the harmonic mean over directions.", "The distance to the next band is the least at one k-point, among the states within 0.1 eV of the edge.", "A density-of-states mass is that of one band with both spins which would hold as many carriers.", "Spin–orbit coupling on its heavy atoms can change the masses markedly.", "The moments are held in their order, which a real crystal may have lost at 300 K. Another order, even of nearly the same energy, can halve or double a heavy mass.", "These masses can depend strongly on the U, and with the same U two codes differed by a quarter in one of our tests. Real carriers in such a crystal may hop as small polarons, which are left out.", "Coordinates of k are in the reciprocal axes of the conventional cell.", "The remaining notes are on the crystal's structure and ground state.", "In our tests on five chlorides and bromides, the gap in r²SCAN with a U was up to 1.5 eV too narrow.", "r²SCAN+U+rVV10 can choose the wrong magnetic order, or give one to a crystal that really has none."], "caution": "Some of these results are doubtful; see the notes after them.", "values": {"electron_mass_mₑ": 1.5, "electron_masses_by_direction_mₑ": {"in the ab plane": 1.2, "along c": 3.6}, "electron_density_of_states_mass_mₑ": 0.76, "effective_density_of_conduction_states_at_300_K_per_cm3": 1.7e+19, "conduction_bottom_at": "Γ", "distance_to_the_next_conduction_band_of_its_spin_eV": 0.0, "distance_to_the_conduction_bottom_of_the_other_spin_eV": 4.1, "hole_mass_mₑ": 10, "hole_masses_by_direction_mₑ": {"in the ab plane": 10, "along c": 11}, "hole_density_of_states_mass_mₑ": 10, "effective_density_of_valence_states_at_300_K_per_cm3": 8e+20, "valence_top_at": "near k = (0.25, 0.17, 0)", "distance_to_the_next_valence_band_of_its_spin_eV": 0.0, "distance_to_the_valence_top_of_the_other_spin_eV": 0.21}, "structure": {"cell": {"a": 7.159, "c": 13.772}, "sites": [["K", "2b", 0, 0, 0], ["Pb", "2c", "1/3", "2/3", 0.25], ["Mn", "2d", "2/3", "1/3", 0.25], ["Br", "12i", 0.019, 0.3787, 0.6337]], "relaxed_in": "r²SCAN+U+rVV10 (U = 1.7 eV on Mn)", "starting_structure": "a calculated one from the Alexandria database"}, "ground_state": {"method": "r²SCAN+U+rVV10", "program": "dft", "energy_above_hull_meV_per_atom": 84, "magnetic_order": "ferromagnetic"}, "notes_on_the_results": {"notes": ["The gap of these bands, 0.15 eV, is well under HSE06's, 0.57, but HSE06 can overstate the gaps of such compounds, so either may be the nearer.", "The real crystal may be a metal, without these band edges."], "on_the_method": {"known_error": "We have no test on magnets or on bands as narrow as its holes', whose masses depend strongly on the functional and the U, and whose real carriers often hop as small polarons."}}, "run_times": {"this_property": ["r²SCAN+U+rVV10 single point with band energies, 6 runs (18 atoms, 96 k-points, spin-polarised): from 15 s (bands at 41 k-points) to 55 s (bands at 320 k-points) on 16 vCPUs, summing to 3.1 min.", "BoltzTraP2, band interpolation and Boltzmann transport (18 atoms, 8 bands, 114 irreducible k-points): 3 s on 4 vCPUs (AMD EPYC).", "Together these used 50 vCPU-minutes."]}}